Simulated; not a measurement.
{"formula": "VMnGa2", "space_group": "P4/mmm", "property": "optical response and colour of a metal", "method": {"name": "r²SCAN", "program": "dft", "known_error": "In our tests on 21 metals, its reflectance near 633 nm missed the measured one by 4 percentage points in the median, but by 19 to 28 in copper, TiN and AuAl₂, and in an earlier test by 38 in VN."}, "notes": ["The spectrum is that of independent particles, without local fields or spin–orbit coupling. The free electrons' damping isn't calculated, but taken as 0.1 eV. The transitions between bands are smeared by 0.1 eV, and their lifetimes, which would smooth peaks and dips, are left out.", "A reflectance is a flat surface's at normal incidence, and the colour is that of its mirror reflection in daylight. They and ε are means over polarisations. The film is free-standing and has that mean ε, and the sunlight is AM1.5G. The sphere is far smaller than the wavelength, and a value for a range is a mean over photon energy. The dip is the lowest clear local minimum from 390 to 750 nm, and its place is only rough.", "These are the figures of the magnetic order that is given, and can change much with that order. The plasma energy and colour can be far off if the moments are false.", "The lowest plasmon is taken as the first energy at which ε₁ rises through zero with an ε₂ under 2, or under 5 if that zero is sharp. The strongest peak of energy loss can lie far higher. Over 8 eV ε₁ often grazes zero, so the plasmon can be many eV wide, and another zero could have counted. Its energy hasn't been tested against measurement.", "The remaining notes are on the crystal's structure and ground state.", "r²SCAN can give a metal moments that are too large, or that the real one lacks, and can choose the wrong order."], "values": {"unscreened_plasma_energy_of_free_electrons_eV": 4.36, "polarisation_of_plasmon_and_onset": "none, as they are those of the mean ε", "lowest_plasmon_eV": 16.17, "interband_onset_eV": null, "reflectance_percent": {"450 nm": 42, "550 nm": 46, "633 nm": 47, "650 nm": 47}, "permittivity_at_633_nm": {"ε1": 4.0, "ε2": 16}, "dip_in_reflectance": {"wavelength_nm": 450, "reflectance_percent": 42}, "interband_ε2": {"0.5 eV": 58, "0.75 eV": 53, "1 eV": 30, "1.25 eV": 18, "1.5 eV": 16, "2 eV": 15, "3 eV": 15, "5 eV": 10}, "colour_CIELAB": {"L*": 73, "a*": -1, "b*": 3, "C*": 3}, "sunlight_absorbed_by_an_opaque_piece_percent": 46, "daylight_through_a_10_nm_film_percent": 28, "width_of_hyperbolic_range_eV": 0.0, "absorption_of_a_small_sphere_in_water_um2_per_um3": {"400 to 700 nm": 13, "700 to 1350 nm": 7.0}, "mean_interband_ε2_from_800_to_2500_nm": 34}, "structure": {"cell": {"a": 3.817, "c": 3.885}, "sites": [["V", "1a", 0, 0, 0], ["Mn", "1c", 0.5, 0.5, 0], ["Ga", "2e", 0, 0.5, 0.5]], "relaxed_in": "r²SCAN", "starting_structure": "a calculated one from the Alexandria database"}, "ground_state": {"method": "r²SCAN", "program": "dft", "energy_above_hull_meV_per_atom": 55, "magnetic_order": "ferrimagnetic"}, "notes_on_the_results": {"notes": ["The mean ε₁ first rises through zero at 1.54 eV, but with an ε₂ of 16 that is too damped to count as a plasmon. The lowest zero that is sharp, or has little loss, is the plasmon at 16.17 eV.", "Up to 8 eV, the mean ε₂ of the transitions between bands has local peaks of 62 at 0.6 eV, 17 at 3.4 eV and 13 at 6.0 eV. It is already over 1 at 0.3 eV, the lowest energy that is looked at, so no onset is given. A clear window, in which it stays under 1 just above the plasmon, is looked for only where the plasmon lies under 5 eV.", "At 633 nm, depending on the polarisation, it reflects 47% across c and 45% along c, a contrast of 2 points.", "The absorption of a small sphere of it in water has no strong, clear peak between 0.5 and 5 eV, but rises to 47 μm² per μm³ by 5 eV. The sphere's plasmon needs ε₁ near −3.5 and a small ε₂.", "From 3.52 eV to 4.17 eV, ε₁ is negative for one polarisation and positive for another, and that is the widest of several such stretches. But to count as hyperbolic it has to be larger in size than ε₂ in both, and no such range is 0.05 eV wide. Within that stretch it comes nearest at 3.96 eV, where ε is 3.1 + 16i across c and −3.2 + 16i along c."]}, "run_times": {"this_property": ["r²SCAN single point with independent-particle optics (4 atoms, 3,456 k-points, 59 bands, k·p interpolation between the k-points, spin-polarised): 2.4 min on 4 vCPUs (Intel Xeon)."]}}